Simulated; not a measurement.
{"formula": "Ba2InGaS5", "space_group": "Cmc2_1", "property": "piezoelectric response", "method": {"name": "r²SCAN+rVV10, from the Berry phases and stresses of strained cells, the Born charges and the vibrations at Γ, at 0 K, with the response to a field in r²SCAN", "program": "dft", "known_error": "In our tests of r²SCAN on three crystals like wurtzite, d₃₃ was 2 to 20% from the measured one, and a soft crystal's coefficients, or those whose electrons' and atoms' parts largely cancel, can be much further off."}, "notes": ["The coefficients are the independent ones of one domain, in Voigt's notation, with x along a and y in the plane of a and b. e is for a held strain, and d for a free crystal. Both change sign in the inverted crystal.", "The remaining notes are on the crystal's structure and ground state.", "The gap in r²SCAN+rVV10 is typically 20 to 30% too narrow, by our tests."], "caution": "Some of these results are doubtful; see the notes after them.", "values": {"largest_longitudinal_e_C_per_m2": 0.23, "largest_longitudinal_d_pC_per_N": null, "largest_shear_d_pC_per_N": null, "size_of_hydrostatic_d_pC_per_N": 1.2, "largest_longitudinal_g_mV_m_per_N": 164, "largest_thickness_coupling_k2_percent": 0.6, "largest_shear_thickness_coupling_k2_percent": null, "largest_clamped_film_e31f_C_per_m2": 0.59, "largest_harvesting_figure_GPa": 3.0, "e_C_per_m2": {"e15": -0.12, "e24": 0.03, "e31": -0.19, "e32": 0.43, "e33": -0.22}, "d_pC_per_N": null, "elastic_constants_GPa": {"C11": 93.6, "C12": 39.5, "C13": 28.6, "C22": 55.2, "C23": 45.0, "C33": 63.7, "C44": 19.3, "C55": 35.7, "C66": 29.8}}, "structure": {"cell": {"a": 3.963, "b": 18.193, "c": 12.611}, "sites": [["Ba", "4a", 0, 0.1166, 0], ["Ba", "4a", 0, 0.1289, 0.3721], ["In", "4a", 0, 0.215, 0.659], ["Ga", "4a", 0, 0.4383, 0.2477], ["S", "4a", 0, 0.052, 0.6467], ["S", "4a", 0, 0.2899, 0.0249], ["S", "4a", 0, 0.3157, 0.3016], ["S", "4a", 0, 0.3512, 0.6839], ["S", "4a", 0, 0.4989, 0.4009]], "relaxed_in": "r²SCAN+rVV10", "starting_structure": "a calculated one from the Alexandria database"}, "ground_state": {"method": "r²SCAN+rVV10", "program": "dft", "energy_above_hull_meV_per_atom": 29, "magnetic_order": "none"}, "notes_on_the_results": {"notes": ["Strain coefficients, for a free crystal, as calculated but too unsure to count: d₁₅ = −3.3, d₂₄ = 1.3, d₃₁ = −8.9, d₃₂ = 32.3 and d₃₃ = −22.3 pC/N.", "The longitudinal e is largest in size along (x, y, z) = (0.57, 0.00, 0.82), at −0.23 C/m². Of that, +0.12 comes from the electrons with the atoms held, and −0.35 from the atoms' shifts, to which the vibration at 42 cm⁻¹ (32% Ba, 28% In, 27% S and 13% Ga, by kinetic energy) gives −0.20.", "A plate's most nearly longitudinal thickness vibration has a coupling k² of up to 0.6%, with the plate's normal along c. Along it, the static permittivity with the cell held is 13.0, and the stiffness against stretching is 64 GPa. A shear thickness vibration's k² is too unsure to count as a result, since a small error in the forces would change it by more than a quarter.", "In a film that its substrate holds in the plane, the transverse coefficient e₃₁,f, which is the charge on its faces for a stretch in the plane, is up to 0.59 C/m² in size, with the film's normal along c. With that normal, e₃₁,f is +0.59 C/m² for a stretch along (x, y, z) = (0.00, 1.00, 0.00), against −0.09 for one across that. Of the +0.59, −0.07 comes from the electrons with the atoms held, and +0.66 from the atoms' shifts, to which the vibration at 42 cm⁻¹ (32% Ba, 28% In, 27% S and 13% Ga, by kinetic energy) gives +0.36. The harvesting figure e₃₁,f²/ε is up to 3.0 GPa, with the normal along c, where the film's relative permittivity is 13.1.", "The strain coefficients d are too unsure to count one by one, since together they would change by more than a quarter with C₁₁, C₂₂, … C₆₆ each 1 GPa stiffer and the vibrations stiffer by their likely error. Most of that change comes from the vibrations, the lowest of which is at 42 cm⁻¹. So stiffened, the largest longitudinal d would be 15.7 pC/N and the largest shear coefficient would be 30.4 pC/N. A plate's largest voltage coefficient g is less sensitive, and is 164 mV m/N in size, with the field along c. The hydrostatic coefficient, which is the polarisation that an equal pressure on all sides gives, is less sensitive, and is 1.2 pC/N in size. The least principal strain coefficient for a field along the polar axis is too unsure to count as a result, since a small error in the forces would change it by more than a quarter.", "Those oversensitive figures came out as follows: the shear k² 6.3%, the largest longitudinal d 22.3 pC/N, the largest shear coefficient 42.3 pC/N and the least principal strain coefficient −22.3 pC/N."]}, "run_times": {"this_property": ["r²SCAN+rVV10 finite-difference Γ-point phonons with their ground state (18 atoms, 40 k-points): 3.3 min on 16 vCPUs (Intel Xeon).", "r²SCAN DFPT permittivity and Born charges with their ground state (18 atoms, 40 k-points, further k-points of its own for the field's response): 46 s on 16 vCPUs (AMD EPYC).", "r²SCAN+rVV10 single point with Berry-phase polarisation, 7 runs (18 atoms, 98 k-points): 15 to 27 s each on 16 vCPUs (Intel Xeon), summing to 2.5 min.", "Together these used 1.7 vCPU-hours."]}}